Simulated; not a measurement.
{"material": "amorphous SiO₂/largely crystalline HfO₂ with an oxide layer of 50% Sc and 50% Y", "family": "dipole layers between amorphous silica and largely crystalline hafnia", "design": {"dopant": "Y", "codopant": "Sc", "share": 50}, "added_cations_1e14_per_cm2": {"Sc": 3.63, "Y": 3.63}, "method": "Learned potentials made this structure. NEP89 quenched the two films, and PET-MAD relaxed them, and then, with every mass set to 25 u, melted the middle of the stack at 5000 K, held it at 3200 K for 4.5 ps, cooled it to 1400 K in 9 ps and then to 100 K, and relaxed it. r²SCAN at 500 eV (PAW, Γ point, dipole correction) then relaxed it for up to 12 steps, towards 0.12 eV/Å. Atoms tagged 0 stayed where the potentials put them, and those tagged 2 moved as one body. The undoped stacks' and crystalline oxides' values were calculated beforehand in the DFT code, with the same PAW files. A threshold shift is the vacuum step of a blank, which is the same stack with a layer of HfO₂, less this stack's.", "check_against_measurements": "This method missed its check: for six elements, differences between mean shifts were 0.32 V off, where 0.25 was allowed and predicting no change gives 0.44. That supports a large change's direction, and not its size. The other quantities are unchecked. Measured with Sc alone, in other stacks: −0.05 V for a whole film of its oxide, with fixed charge taken out (Adachi et al., ECS Transactions 11(4), 157, 2007). Measured with Y alone, in other stacks: −0.14 V for 0.1 nm of its oxide, and −0.22 V for 0.7 nm (Zheng et al., IEEE Transactions on Electron Devices, 2022).", "limits": "There is no silicon channel, gate metal or fixed charge, and the layer was put at the interface by hand. The potentials have no explicit long-range electrostatics. PET-MAD's energies favour large dipoles more than r²SCAN's do, so it probably exaggerates differences between layers. The slab's free faces can set its gap. The melt's height is fixed by an assumed volume for each oxide, which the added thickness mostly repeats.", "note": "This is one small glass. Its step scatters from glass to glass by 0.6 to 1.2 V, depending on the layer, so only the mean of many is a prediction. A state's shares are as the DFT code divides it among the atoms, and another division would give other shares.", "zero_of_the_shifts": "The blank only adds HfO₂ to HfO₂, which should shift nothing, yet its vacuum step lies 0.26 ± 0.05 V from that of the stack with no layer, for an unknown cause. So the zero of these shifts is unsure by about that much, and those from the blank were mostly more negative than the measured ones.", "threshold_shift_of_all_cells_V": {"mean": -0.287, "standard_error": 0.081, "cells": 128, "mean_from_the_stack_with_no_layer": -0.023}, "r2SCAN": {"vacuum_step_hafnia_less_silica_eV": -1.203, "slab_gap_eV": 4.083, "highest_filled_state_shares": {"O": 0.94, "Si": 0.0, "Hf": 0.04, "Sc": 0.0, "Y": 0.02}, "lowest_empty_state_shares": {"O": 0.39, "Si": 0.0, "Hf": 0.6, "Sc": 0.01, "Y": 0.0}, "threshold_shift_V": -0.087, "largest_force_left_eV_per_angstrom": 0.117, "dopants": {"Sc": {"effective_coordination_number": 4.28, "oxygen_bond_angstrom": 2.046, "share_of_its_oxygens_on_Si": 0.4, "share_of_its_oxygens_on_Hf": 0.53}, "Y": {"effective_coordination_number": 5.13, "oxygen_bond_angstrom": 2.247, "share_of_its_oxygens_on_Si": 0.28, "share_of_its_oxygens_on_Hf": 0.61}}, "Si_O_Si_bridges": 44, "oxygens_on_one_Si": 8, "O_O_bonds": 0}, "structure_from_the_learned_potentials": {"cell_angstrom": [10.5, 10.5, 29.0], "elements": "O Si O Si O O O Si Si Si Si O O O O O O O Si O O O O O O O O Si Si O O O Si Si Si Si O O O O O Si O Si Si O O Si O O O Si Si Si O O Si O O O O O O O O O O Si Si O O Si O O O Hf Hf O O O O Hf Hf O O Hf O O O Hf Hf O Hf O O O O O O Hf Hf Hf O Hf Hf O O O O O O O O O Hf Hf Hf O O O O Hf Hf O O O Hf O O Hf O Hf Hf O Hf O O O O Hf O O O O O Sc O O Y O O Y O O O O Y Y Sc O Sc O O Sc", "tags": "00011100100010000111001100100010110000110000111000011111110011111011111012211122112222122111112111222211121111111112222122222211112121212212222211111111111111111111", "positions_angstrom": [[5.39, 8.342, 5.812], [2.246, 3.444, 5.896], [2.34, 6.485, 7.88], [3.611, 9.032, 10.775], [9.092, 5.731, 10.244], [10.334, 8.567, 13.207], [1.194, 2.421, 5.178], [0.856, 8.887, 6.394], [7.846, 4.792, 10.003], [4.861, 2.137, 6.51], [2.404, 6.354, 6.251], [0.125, 1.775, 7.503], [9.607, 9.278, 10.5], [1.341, 10.381, 5.957], [5.27, 7.155, 8.128], [6.27, 3.005, 6.522], [5.158, 4.375, 8.371], [3.568, 2.931, 10.343], [2.656, 1.633, 10.819], [7.369, 5.956, 13.316], [3.773, 2.955, 5.603], [7.704, 4.504, 8.406], [8.054, 9.36, 12.652], [4.748, 6.056, 12.53], [3.962, 6.274, 5.882], [1.108, 8.76, 7.992], [2.639, 8.296, 9.768], [6.443, 4.4, 7.375], [5.823, 9.786, 6.426], [7.312, 9.922, 5.837], [7.276, 10.395, 10.383], [1.628, 7.661, 5.656], [6.199, 5.407, 12.319], [6.806, 2.751, 11.537], [0.986, 2.712, 8.483], [5.941, 8.342, 8.983], [6.418, 5.698, 6.383], [5.719, 9.681, 8.054], [3.378, 0.154, 10.742], [6.399, 4.289, 15.86], [4.353, 1.982, 8.062], [0.433, 1.247, 6.0], [5.031, 0.62, 5.952], [8.786, 10.09, 6.389], [9.656, 9.627, 12.14], [5.129, 8.584, 10.353], [3.261, 8.315, 12.195], [1.553, 7.498, 8.893], [9.752, 8.802, 6.126], [9.444, 0.815, 5.538], [1.853, 4.984, 5.561], [3.788, 7.149, 13.217], [0.102, 5.135, 10.246], [4.839, 9.636, 14.09], [10.09, 0.622, 12.348], [2.16, 1.896, 12.329], [6.923, 10.361, 11.984], [6.018, 2.555, 10.134], [0.121, 3.906, 9.131], [8.699, 10.322, 8.005], [7.552, 8.182, 9.15], [6.572, 5.523, 10.722], [6.097, 3.79, 12.572], [0.795, 6.539, 9.875], [1.451, 1.738, 9.715], [2.088, 3.343, 7.495], [0.569, 4.556, 11.635], [8.374, 9.578, 9.455], [4.743, 3.022, 9.238], [8.187, 3.454, 10.971], [7.085, 1.422, 12.375], [5.295, 6.881, 6.526], [6.158, 0.648, 20.14], [7.793, 0.586, 23.818], [7.465, 9.336, 22.004], [4.866, 6.13, 19.625], [6.238, 0.514, 16.912], [9.074, 8.526, 18.388], [10.234, 0.591, 23.767], [4.936, 9.343, 21.808], [6.361, 9.3, 18.006], [1.869, 4.1, 18.228], [1.102, 4.086, 22.293], [2.542, 4.085, 23.82], [4.983, 7.591, 23.766], [8.938, 5.837, 23.393], [9.832, 5.854, 14.583], [7.793, 4.086, 23.822], [2.215, 2.336, 22.005], [10.017, 2.202, 19.735], [7.459, 7.613, 17.726], [0.726, 2.232, 18.001], [8.179, 4.535, 14.946], [3.035, 5.566, 18.984], [2.543, 0.586, 23.819], [8.852, 2.925, 14.125], [8.275, 6.104, 18.815], [1.031, 0.496, 15.338], [7.465, 2.338, 22.006], [3.687, 5.836, 23.394], [3.688, 9.335, 23.393], [6.352, 4.088, 22.294], [0.637, 7.484, 20.071], [9.926, 5.61, 19.719], [10.178, 9.48, 19.63], [2.215, 9.336, 22.005], [4.69, 8.008, 14.283], [6.084, 7.7, 20.18], [5.848, 10.225, 15.174], [0.881, 4.028, 20.142], [0.979, 0.693, 20.195], [5.746, 4.123, 20.027], [2.644, 4.505, 16.417], [3.304, 2.682, 18.552], [4.938, 2.19, 19.712], [1.102, 0.587, 22.294], [8.939, 2.337, 23.395], [10.234, 4.092, 23.763], [10.188, 2.344, 21.809], [5.881, 6.063, 17.952], [7.793, 7.586, 23.819], [1.103, 7.587, 22.291], [8.938, 9.336, 23.394], [2.542, 7.585, 23.817], [10.187, 9.346, 21.807], [10.186, 5.845, 21.808], [4.98, 9.483, 19.593], [3.574, 0.573, 20.175], [9.001, 3.932, 16.649], [1.896, 7.396, 18.302], [2.215, 5.835, 22.005], [2.393, 0.71, 18.587], [6.352, 7.587, 22.293], [3.323, 10.205, 14.178], [6.352, 0.586, 22.293], [1.707, 7.527, 16.347], [7.465, 5.836, 22.007], [10.234, 7.592, 23.764], [3.678, 7.952, 19.179], [3.688, 2.336, 23.395], [4.937, 2.342, 21.811], [4.983, 4.091, 23.766], [4.984, 0.588, 23.765], [4.936, 5.845, 21.81], [1.068, 3.276, 14.516], [4.584, 3.583, 16.406], [2.466, 6.542, 13.895], [0.576, 5.706, 18.075], [7.284, 4.208, 18.077], [8.835, 3.792, 19.643], [1.341, 9.446, 18.363], [9.866, 1.939, 15.957], [4.192, 0.082, 17.862], [5.502, 9.914, 12.599], [7.921, 7.42, 15.83], [8.988, 0.588, 19.521], [10.461, 2.754, 12.582], [1.558, 8.943, 14.726], [2.467, 1.641, 14.39], [5.84, 2.414, 17.831], [1.332, 5.3, 14.999], [8.082, 0.979, 16.627], [4.084, 2.154, 15.356], [8.677, 7.413, 14.048]]}, "structure_after_r2SCAN": {"cell_angstrom": [10.5, 10.5, 29.0], "elements": "O Si O Si O O O Si Si Si Si O O O O O O O Si O O O O O O O O Si Si O O O Si Si Si Si O O O O O Si O Si Si O O Si O O O Si Si Si O O Si O O O O O O O O O O Si Si O O Si O O O Hf Hf O O O O Hf Hf O O Hf O O O Hf Hf O Hf O O O O O O Hf Hf Hf O Hf Hf O O O O O O O O O Hf Hf Hf O O O O Hf Hf O O O Hf O O Hf O Hf Hf O Hf O O O O Hf O O O O O Sc O O Y O O Y O O O O Y Y Sc O Sc O O Sc", "tags": "00011100100010000111001100100010110000110000111000011111110011111011111012211122112222122111112111222211121111111112222122222211112121212212222211111111111111111111", "positions_angstrom": [[5.39, 8.342, 5.812], [2.246, 3.444, 5.896], [2.34, 6.485, 7.88], [3.622, 9.1, 10.705], [9.106, 5.761, 10.221], [10.404, 8.621, 13.045], [1.194, 2.421, 5.178], [0.856, 8.887, 6.394], [7.852, 4.839, 9.979], [4.861, 2.137, 6.51], [2.404, 6.354, 6.251], [0.125, 1.775, 7.503], [9.641, 9.231, 10.392], [1.341, 10.381, 5.957], [5.27, 7.155, 8.128], [6.27, 3.005, 6.522], [5.158, 4.375, 8.371], [3.544, 3.002, 10.297], [2.688, 1.674, 10.777], [7.353, 6.154, 13.166], [3.773, 2.955, 5.603], [7.704, 4.504, 8.406], [8.128, 9.456, 12.566], [4.726, 6.184, 12.435], [3.962, 6.274, 5.882], [1.108, 8.76, 7.992], [2.656, 8.304, 9.74], [6.443, 4.4, 7.375], [5.823, 9.786, 6.426], [7.312, 9.922, 5.837], [7.334, 10.459, 10.332], [1.628, 7.661, 5.656], [6.182, 5.539, 12.229], [6.811, 2.824, 11.53], [0.986, 2.712, 8.483], [5.941, 8.342, 8.983], [6.418, 5.698, 6.383], [5.719, 9.681, 8.054], [3.421, 0.218, 10.625], [6.399, 4.769, 15.624], [4.353, 1.982, 8.062], [0.433, 1.247, 6.0], [5.031, 0.62, 5.952], [8.786, 10.09, 6.389], [9.722, 9.652, 11.99], [5.129, 8.588, 10.34], [3.232, 8.493, 12.161], [1.553, 7.498, 8.893], [9.752, 8.802, 6.126], [9.444, 0.815, 5.538], [1.853, 4.984, 5.561], [3.781, 7.292, 13.138], [0.111, 5.15, 10.239], [4.889, 9.771, 13.952], [10.194, 0.634, 12.14], [2.233, 1.94, 12.29], [6.979, 10.446, 11.924], [5.992, 2.565, 10.158], [0.121, 3.906, 9.131], [8.699, 10.322, 8.005], [7.546, 8.182, 9.154], [6.557, 5.586, 10.634], [6.133, 3.916, 12.545], [0.805, 6.55, 9.879], [1.44, 1.758, 9.724], [2.088, 3.343, 7.495], [0.59, 4.618, 11.644], [8.377, 9.575, 9.419], [4.744, 3.032, 9.228], [8.181, 3.505, 10.935], [7.113, 1.497, 12.36], [5.295, 6.881, 6.526], [6.234, 1.365, 19.908], [7.854, 1.33, 23.556], [7.526, 10.08, 21.742], [4.966, 6.851, 19.358], [6.044, 1.133, 16.484], [9.131, 9.239, 18.149], [10.294, 1.335, 23.505], [4.997, 10.087, 21.546], [6.381, 10.013, 17.74], [1.946, 4.801, 17.932], [1.163, 4.83, 22.031], [2.603, 4.829, 23.557], [5.044, 8.335, 23.504], [8.999, 6.58, 23.131], [9.778, 5.995, 14.375], [7.854, 4.83, 23.56], [2.276, 3.08, 21.743], [10.124, 2.962, 19.466], [7.51, 8.333, 17.472], [0.846, 2.898, 17.738], [8.188, 4.674, 14.683], [3.183, 6.244, 18.582], [2.604, 1.329, 23.557], [8.937, 3.05, 13.944], [8.387, 6.798, 18.484], [1.107, 0.814, 15.145], [7.526, 3.082, 21.744], [3.748, 6.58, 23.132], [3.749, 10.079, 23.131], [6.413, 4.832, 22.032], [0.693, 8.201, 19.827], [10.012, 6.351, 19.443], [10.241, 10.209, 19.36], [2.276, 10.08, 21.743], [4.669, 8.16, 14.197], [6.2, 8.421, 19.907], [5.925, 10.367, 14.977], [0.978, 4.758, 19.861], [1.046, 1.434, 19.962], [5.842, 4.855, 19.767], [2.627, 4.877, 16.05], [3.412, 3.394, 18.266], [5.025, 2.908, 19.469], [1.162, 1.33, 22.032], [9.0, 3.081, 23.133], [10.294, 4.836, 23.501], [10.248, 3.088, 21.547], [5.978, 6.78, 17.689], [7.854, 8.33, 23.556], [1.164, 8.331, 22.029], [8.999, 10.08, 23.132], [2.603, 8.329, 23.555], [10.248, 10.09, 21.545], [10.247, 6.589, 21.546], [5.068, 10.197, 19.333], [3.666, 1.315, 19.92], [9.003, 4.239, 16.424], [2.024, 8.101, 18.111], [2.276, 6.579, 21.742], [2.45, 1.418, 18.367], [6.413, 8.33, 22.031], [3.439, 10.485, 14.023], [6.413, 1.33, 22.03], [2.011, 8.271, 16.208], [7.526, 6.58, 21.745], [10.295, 8.336, 23.502], [3.756, 8.628, 19.068], [3.749, 3.08, 23.133], [4.998, 3.086, 21.548], [5.044, 4.834, 23.504], [5.044, 1.332, 23.503], [4.997, 6.589, 21.547], [1.139, 3.391, 14.305], [4.616, 4.052, 16.234], [2.441, 6.701, 13.757], [0.677, 6.418, 17.805], [7.348, 4.902, 17.835], [8.923, 4.533, 19.397], [1.398, 10.158, 18.16], [9.869, 2.193, 15.878], [4.168, 0.667, 17.613], [5.55, 9.96, 12.451], [8.038, 8.005, 15.617], [9.137, 1.365, 19.041], [10.521, 2.729, 12.46], [1.626, 9.29, 14.453], [2.63, 1.886, 14.35], [5.919, 3.061, 17.622], [1.242, 5.348, 14.554], [7.912, 1.473, 16.193], [4.368, 2.365, 15.367], [8.687, 7.626, 13.874]]}, "run_times": ["melt and quench of 2 cells with the learned potential PET-MAD, 64 runs (164 atoms): 2,066 to 5,312 s each on 4 vCPUs (AMD EPYC, Intel Xeon).", "r²SCAN relaxation, 128 runs (164 atoms): 88 to 698 s each on 16 vCPUs (AMD EPYC, Intel Xeon).", "HSE06 single point, 4 runs (164 atoms): 453 to 908 s each on 16 vCPUs (AMD EPYC, Intel Xeon)."]}